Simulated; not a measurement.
{"formula": "Ca4PtAu2", "space_group": "R-3m", "property": "electric field gradients and quadrupole couplings", "method": {"name": "r²SCAN", "program": "dft", "known_error": "These runs use's own PAW data, which differ from the ground state's."}, "notes": ["The gradients are for atoms at rest. Vzz is the tensor's principal value of largest size. A coupling is the size of eQVzz/h, for the isotope's tabulated quadrupole moment Q (Stone, IAEA, INDC(NDS)-0833, 2021). A site's number counts its element's sites in the structure's order.", "Spin–orbit coupling is left out, which can move the gradients at and beside Pt and Au. In our tests it moved some heavy elements' by next to nothing, and Bi's in Bi₂Se₃ by over half.", "We haven't compared a gradient at Pt with measurement, so the known error doesn't cover it."], "caution": "Some of these results are doubtful; see the notes after them.", "structure": {"cell": {"a": 5.004, "c": 24.967}, "sites": [["Ca", "6c", 0, 0, 0.1224], ["Ca", "6c", 0, 0, 0.3717], ["Pt", "3a", 0, 0, 0], ["Au", "6c", 0, 0, 0.2476]], "relaxed_in": "r²SCAN", "starting_structure": "a calculated one from the Alexandria database"}, "values": {"sites": {"Ca1": {"Vzz_1e21_V_per_m2": -1.75, "asymmetry": 0.0, "isotope": "43Ca", "quadrupole_coupling_size_MHz": 1.73, "highest_NQR_line_MHz": 0.37}, "Ca2": {"Vzz_1e21_V_per_m2": 1.82, "asymmetry": 0.0, "isotope": "43Ca", "quadrupole_coupling_size_MHz": 1.79, "highest_NQR_line_MHz": 0.384}, "Pt": {"Vzz_1e21_V_per_m2": -3.47, "asymmetry": 0.0}, "Au": {"Vzz_1e21_V_per_m2": -8.48, "asymmetry": 0.0, "Vzz_axis": "along c (towards a neighbouring Ca)", "isotope": "197Au", "quadrupole_coupling_size_MHz": 112, "highest_NQR_line_MHz": 56.1}}}, "ground_state": {"method": "r²SCAN", "program": "dft", "energy_above_hull_meV_per_atom": 65, "magnetic_order": "none"}, "notes_on_the_results": {"notes": ["By Löwdin's projections in the DFT code, Au's d orbitals hold 9.70 electrons, and dxy + dx²−y² − (dxz + dyz)/2 − dz² is 0.00, with z along the axis of Vzz. These counts move charge from anions to cations, so they compare only between sites with like neighbours, and to about 0.03 electron. A positive imbalance makes Vzz more positive, but uneven p orbitals, which aren't counted, often outweigh it.", "The gradient at Pt is what is left of large parts that cancel.", "The gradient at Au is less sure than the known error says. Those of linear gold(I) were 11 to 38% too small, and those of square-planar gold(III) up to 1.9 mm/s off, most of all where the measured one is near zero.", "At Ca1, Ca2 and Pt, a coarser mesh of k-points may change the gradient by up to a quarter, or by 0.04 × 10²¹ V/m² where it is small."]}, "run_times": {"this_property": ["r²SCAN single point with electric field gradients (7 atoms, 2,048 k-points): 57 s on 4 vCPUs (Intel Xeon).", "r²SCAN single point with electric field gradients on a coarser k-mesh as a check (7 atoms, 1,323 k-points): 95 s on 4 vCPUs (Intel Xeon).", "r²SCAN single point (7 atoms, 500 k-points): 22 s on 4 vCPUs (Intel Xeon).", "Together these used 12 vCPU-minutes."]}}